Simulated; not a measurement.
{"formula": "MgMoO4", "space_group": "P2/c", "property": "dielectric response", "method": {"name": "r²SCAN perturbation theory, at 0 K", "program": "dft", "known_error": "In our tests against measurements, in r²SCAN, electronic permittivities under 5, in transition metals' compounds, were typically 10% off (4 crystals), and static ones under 20 were 4% off (85, mostly measured at room temperature)."}, "notes": ["The indices and the reflectance, at normal incidence, hold well below the gap and above the vibrations, and the polarisability is by Clausius and Mossotti's relation. A single permittivity is a mean over directions, and the single index and the reflectance follow from the mean electronic permittivity. The principal indices are listed lowest first, and the birefringence is their spread.", "Tensors have x along a and y in the plane of a and b, and a Born tensor is that of the atom at its site's listed position, with a row for each direction of the field. An element's sites are numbered in the structure's order.", "The listed frequencies are harmonic, at Γ and transverse, with each degenerate set given once. Stability away from Γ wasn't calculated.", "The remaining notes are on the crystal's structure and ground state.", "A crystal with this formula and space group has been made, but this one began from another, predicted structure, and needn't have the same arrangement of atoms.", "The gap in r²SCAN is typically 20 to 30% too narrow, by our tests."], "caution": "The crystal's structure or ground state is in some doubt; see the notes after the results.", "values": {"static_permittivity": 12.5, "electronic_permittivity": 4.27, "ionic_permittivity": 8.26, "refractive_index": 2.07, "principal_refractive_indices": [1.932, 2.001, 2.253], "birefringence": 0.322, "reflectance_below_the_gap": 0.121, "electronic_polarisability_Å3_per_formula_unit": 9.12, "static_permittivity_tensor": [[11.5, 0, -4.2], [0, 10.1, 0], [-4.2, 0, 16.0]], "electronic_permittivity_tensor": [[4.04, 0, -0.57], [0, 4.0, 0], [-0.57, 0, 4.77]], "born_charges_e": [{"site": "Mg", "mean": 2.67, "tensor": [[2.89, 0, 0.67], [0, 2.9, 0], [0.42, 0, 2.23]]}, {"site": "Mo", "mean": 5.62, "tensor": [[5.21, 0, -1.37], [0, 5.1, 0], [-1.64, 0, 6.55]]}, {"site": "O1", "mean": -1.96, "tensor": [[-2.28, -1.23, -0.45], [-1.45, -2.31, -0.58], [-0.42, -0.47, -1.31]]}, {"site": "O2", "mean": -2.18, "tensor": [[-1.77, -1.11, 0.8], [-0.85, -1.7, 0.44], [1.03, 1.12, -3.08]]}], "infrared_active_frequencies_cm-1": [112, 235, 291, 300, 345, 353, 377, 390, 410, 443, 499, 565, 665, 751, 847], "permittivity_that_each_adds": [0.06, 0.24, 1.0, 1.87, 0.01, 1.53, 0.22, 0.88, 0.06, 0.86, 0.0, 0.39, 0.69, 0.4, 0.04], "other_optical_frequencies_cm-1": [100, 145, 173, 174, 233, 257, 308, 309, 340, 375, 386, 394, 510, 587, 715, 722, 797, 891], "highest_polar_longitudinal_frequency_cm-1": 899}, "measured": ["Measured on MgMoO4 (C2/m): refractive index 1.83 (powder, at 589 nm, middle principal value, grain immersion in white light).", "Measured on MgMoO4 (C2/m): refractive index 1.82 (powder, at 589 nm, least principal value, grain immersion in white light).", "Measured on MgMoO4 (C2/m): static permittivity 7.07 (ceramic, at microwave frequency).", "Measured on MgMoO4 (C2/m): static permittivity 7 (polycrystal, microwave measurement)."], "structure": {"cell": {"a": 5.361, "b": 5.38, "c": 5.659, "beta": 116.25}, "sites": [["Mg", "2e", 0, 0.1309, 0.25], ["Mo", "2f", 0.5, 0.6436, 0.25], ["O", "4g", 0.2179, 0.1406, 0.662], ["O", "4g", 0.3149, 0.3844, 0.3526]], "relaxed_in": "r²SCAN", "starting_structure": "a calculated one from the Alexandria database"}, "ground_state": {"method": "r²SCAN", "program": "dft", "energy_above_hull_meV_per_atom": 62, "magnetic_order": "none"}, "notes_on_the_results": {"notes": ["Of the 8.26 that the ions add to the mean permittivity, 1.87 comes from the vibration at 300 cm⁻¹ (kinetic energy 78% O and 12% Mo), 1.53 from that at 353 cm⁻¹ (78% Mg and 16% O) and 1.00 from that at 291 cm⁻¹ (62% O and 38% Mg). The lowest vibration that adds 0.1 or more is at 235 cm⁻¹ (58% Mg, 29% Mo and 13% O), and adds 0.24. The polar vibrations' mean frequency, weighted by what each adds and taken over inverse squares, is 355 cm⁻¹. That leaves out those under 235 cm⁻¹, which together add only 0.06.", "The lowest optical vibration's kinetic energy is 89% O and 10% Mo, and the highest one's 94% O.", "The structure's symmetry forbids piezoelectricity.", "The remaining notes are on the crystal's structure and ground state.", "The crystal lies 62 meV per atom above another structure of this formula, a measured one (COD 2300504) in space group C2/m."]}, "run_times": {"this_property": ["r²SCAN DFPT Γ-point phonons, permittivity and Born charges with their ground state (12 atoms, 5×5×5 k-mesh, further k-points of its own for the field's response): 28 s on 16 vCPUs (Intel Xeon)."]}}